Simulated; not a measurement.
{"formula": "Cs3Ca2PaTe6", "space_group": "C2/m", "property": "electric field gradients and quadrupole couplings", "method": {"name": "r²SCAN+rVV10", "program": "dft", "known_error": "In our tests on 74 crystals, 83 quadrupole couplings of various elements lay typically 10% from the measured ones, and within 25% four times in five, though small ones can be far off."}, "notes": ["The gradients are for atoms at rest. Vzz is the tensor's principal value of largest size. A coupling is the size of eQVzz/h, for the isotope's tabulated quadrupole moment Q (Stone, IAEA, INDC(NDS)-0833, 2021). A site's number counts its element's sites in the structure's order. The gradients are calculated with harder PAW data than usual, which can change the gradients at elements other than Pa by about a tenth.", "Spin–orbit coupling is left out, which can move the gradients at and beside Pa and Te. In our tests it moved some heavy elements' by next to nothing, and Bi's in Bi₂Se₃ by over half.", "The remaining notes are on the crystal's structure and ground state.", "Few compounds of Pa have been made, so a missing competing phase is likelier than usual.", "The gap in r²SCAN+rVV10 is typically 20 to 30% too narrow, by our tests.", "With spin–orbit coupling a gap in r²SCAN+rVV10 is usually too narrow, so it needn't be nearer the real one than the gap without."], "structure": {"cell": {"a": 7.929, "b": 13.712, "c": 9.206, "beta": 106.54}, "sites": [["Cs", "2a", 0, 0, 0], ["Cs", "4g", 0, 0.3256, 0], ["Ca", "4h", 0, 0.1656, 0.5], ["Pa", "2d", 0, 0.5, 0.5], ["Te", "4i", 0.2499, 0, 0.6952], ["Te", "8j", 0.2217, 0.3417, 0.691]], "relaxed_in": "r²SCAN+rVV10", "starting_structure": "a calculated one from the Alexandria database"}, "values": {"sites": {"Cs1": {"Vzz_1e21_V_per_m2": -10.5, "asymmetry": 0.0, "isotope": "133Cs", "quadrupole_coupling_size_MHz": 0.868, "highest_NQR_line_MHz": 0.186}, "Cs2": {"Vzz_1e21_V_per_m2": -10.1, "asymmetry": 0.02, "isotope": "133Cs", "quadrupole_coupling_size_MHz": 0.837, "highest_NQR_line_MHz": 0.179}, "Ca": {"Vzz_1e21_V_per_m2": 0.31, "asymmetry": 0.56, "isotope": "43Ca", "quadrupole_coupling_size_MHz": 0.309, "highest_NQR_line_MHz": 0.064}, "Pa": {"Vzz_1e21_V_per_m2": 2.63, "asymmetry": 0.57, "Vzz_axis": "at 59° to its shortest bond (to Te)"}, "Te1": {"Vzz_1e21_V_per_m2": 1.37, "asymmetry": 0.02}, "Te2": {"Vzz_1e21_V_per_m2": 1.28, "asymmetry": 0.61}}}, "ground_state": {"method": "r²SCAN+rVV10", "program": "dft", "energy_above_hull_meV_per_atom": 0, "magnetic_order": "none"}, "run_times": {"this_property": ["r²SCAN+rVV10 single point with electric field gradients (12 atoms, 100 k-points, 800 eV cutoff): 37 s on 16 vCPUs (AMD EPYC)."]}}